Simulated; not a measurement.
{"formula": "Na3B6O10Br", "space_group": "Pnma", "property": "band gap under pressure", "method": {"name": "r²SCAN, from cells of slightly less and more volume with the shape and atoms relaxed, at 0 K", "program": "dft", "known_error": "In our tests of r²SCAN on nine mostly stiff crystals without moments, the gap's dE/d ln V was on average 1.0 eV from the measured one and its dE/dP 7 meV per GPa, though a soft crystal's error per GPa can be many times that."}, "notes": ["The remaining notes are on the crystal's structure and ground state.", "The gap in r²SCAN is typically 20 to 30% too narrow, by our tests."], "caution": "The crystal's structure or ground state is in some doubt; see the notes after the results.", "values": {"gap_slope_with_pressure_meV_per_GPa": 62.5, "gap_slope_with_log_volume_eV": -2.65, "least_direct_gap_slope_with_log_volume_eV": -2.65, "hydrostatic_bulk_modulus_GPa": 42.4}, "structure": {"cell": {"a": 12.805, "b": 9.895, "c": 7.492}, "sites": [["Na", "4a", 0, 0, 0], ["Na", "4b", 0, 0, 0.5], ["Na", "4c", 0.1918, 0.25, 0.0957], ["B", "4c", 0.0064, 0.25, 0.7554], ["B", "4c", 0.182, 0.25, 0.619], ["B", "8d", 0.1607, 0.6186, 0.2491], ["B", "8d", 0.2274, 0.0188, 0.5167], ["O", "4c", 0.1124, 0.25, 0.774], ["O", "4c", 0.2942, 0.25, 0.6817], ["O", "8d", 0.0464, 0.6298, 0.253], ["O", "8d", 0.1646, 0.1296, 0.5108], ["O", "8d", 0.1858, 0.5112, 0.1238], ["O", "8d", 0.2034, 0.5956, 0.4246], ["Br", "4c", 0.4619, 0.25, 0.2894]], "relaxed_in": "r²SCAN", "starting_structure": "a calculated one from the Materials Project"}, "ground_state": {"method": "r²SCAN", "program": "dft", "energy_above_hull_meV_per_atom": 0, "band_gap_eV": 5.43, "magnetic_order": "none"}, "notes_on_the_results": {"notes": ["With 2% less and more volume (steps of 0.02 in ln V), and the shape and atoms relaxed, the pressure changes by +0.88 and −0.81 GPa, which is a bulk modulus of 42.4 GPa. Each 1% of volume changes a by 0.25%, b by 0.06% and c by 0.70%.", "The r²SCAN gap changes by +53 meV when squeezed and by −53 meV when stretched, so dE/d ln V is −2.65 eV and dE/dP is 62.5 meV per GPa.", "The gap stays direct, so the least direct gap has nearly the same slope.", "The remaining notes are on the crystal's structure and ground state.", "The crystal's relaxation moved far from the starting structure."]}, "run_times": {"this_property": ["r²SCAN relaxation in a fixed cell, 6 runs (80 atoms, 54 k-points): from 70 s (3 steps) to 2.2 min (6 steps) on 16 vCPUs (Intel Xeon), summing to 9.1 min.", "r²SCAN single point with band energies, 3 runs (80 atoms, 12 k-points, bands at 20 k-points): 23 to 37 s each on 16 vCPUs (Intel Xeon), summing to 89 s.", "Together these used 2.8 vCPU-hours."]}}